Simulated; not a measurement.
{"formula": "CaSc2VO6", "space_group": "P1", "property": "phonon spectrum", "method": {"name": "harmonic phonons by finite displacements in r²SCAN+U", "program": "The DFT code for the forces and phonopy 4.13 for the dynamical matrices, with our own scripts for the force constants, their interpolation and the sums", "known_error": "In our tests of r²SCAN on magnetic insulators, mostly with a U, the highest optical frequency at Γ, without any longitudinal shift, was typically 1% from the measured one and at worst 35% (17 crystals), and the entropy, which lacks the spins' part, up to 22% too low (4). Those tests had phonopy's usual interpolation, and not this one, which hasn't been tested against measurement. It's least sure for the softest sound waves, which it can make too stiff or too soft, and so for the displacements, above all in layers, chains or molecules."}, "notes": ["The force constants are from frozen waves at 8 distinct wavevectors, on a superlattice that is at least 10 Å across.", "The LO–TO splitting is from Born charges and ε∞ found by perturbation theory with PBEsol+U, on the crystal as relaxed in PBEsol+U, with a U of 2.4 eV on V, so the longitudinal modes and the highest frequency are less sure than the rest.", "The optical frequencies at Γ are without the shift of the longitudinal modes.", "The sums over the modes are given whether or not the crystal survives to each temperature, and leave out anharmonicity, thermal expansion and the spins' part.", "An instability between the calculated wavevectors could be missed, as could a weak one to a uniform strain.", "The Debye temperature is that of a Debye spectrum with the same mean frequency, and can lie far from the usual one, which rests on the sound waves.", "Wavevectors q are in the reciprocal axes of the conventional cell.", "The remaining notes are on the crystal's structure and ground state.", "r²SCAN+U can choose the wrong magnetic order, or give one to a crystal that really has none.", "A U can give moments to a compound with one d electron that really has none, as it does the metal SrVO₃, and VO₂, whose ions really pair."], "caution": "The crystal's structure or ground state is in some doubt; see the notes after the results.", "values": {"has_imaginary_modes": false, "highest_frequency_cm-1": 744, "optical_frequencies_at_gamma_cm-1": [162, 208, 223, 241, 251, 263, 280, 282, 294, 304, 312, 342, 357, 371, 377, 391, 416, 423, 435, 447, 468, 498, 508, 552, 559, 656, 673], "highest_longitudinal_frequency_at_gamma_cm-1": 744, "frequencies_at_zone_boundary_cm-1": {"q = (1/2, 1/2, 1/2)": [77, 126, 144, 153, 158, 196, 226, 244, 263, 274, 280, 305, 315, 322, 342, 360, 376, 390, 395, 411, 429, 445, 465, 481, 506, 552, 584, 623, 671, 731], "q = (1/2, 0, 0)": [81, 127, 144, 154, 175, 189, 212, 233, 266, 280, 285, 294, 319, 326, 346, 357, 369, 383, 392, 415, 431, 434, 468, 488, 515, 532, 586, 628, 700, 704], "q = (0, 1/2, 0)": [85, 126, 142, 156, 168, 194, 224, 247, 253, 261, 285, 302, 316, 329, 349, 351, 366, 390, 396, 412, 424, 451, 465, 504, 509, 539, 595, 645, 669, 692], "q = (1/2, 1/2, 0)": [107, 115, 144, 167, 189, 202, 225, 237, 243, 257, 265, 280, 309, 324, 346, 355, 368, 395, 399, 423, 440, 451, 483, 497, 526, 542, 573, 641, 655, 688], "q = (0, 1/2, 1/2)": [109, 117, 151, 160, 184, 203, 225, 233, 235, 252, 261, 276, 309, 328, 344, 368, 369, 387, 414, 418, 442, 455, 475, 497, 523, 550, 578, 614, 651, 703], "q = (1/2, 0, 1/2)": [119, 125, 146, 160, 175, 203, 225, 241, 244, 249, 273, 287, 312, 320, 340, 358, 371, 390, 401, 416, 440, 456, 481, 497, 522, 551, 567, 626, 657, 714], "q = (0, 0, 1/2)": [129, 136, 142, 150, 156, 203, 224, 238, 261, 282, 292, 307, 326, 332, 341, 355, 367, 383, 388, 418, 434, 439, 461, 495, 514, 551, 557, 628, 679, 717]}, "dispersion_cm-1": {"(ζ, 0, 0)": {"ζ = 0": [0, 0, 0, 162, 208, 225, 243, 252, 264, 280, 285, 299, 304, 341, 342, 363, 376, 385, 391, 423, 427, 447, 464, 490, 505, 551, 558, 654, 671, 713], "ζ = 1/4*": [67, 82, 138, 156, 192, 209, 219, 233, 241, 285, 291, 296, 312, 327, 348, 362, 376, 383, 401, 420, 429, 438, 466, 491, 503, 544, 571, 643, 682, 712], "ζ = 1/2": [81, 127, 144, 154, 175, 189, 212, 233, 266, 280, 285, 294, 319, 326, 346, 357, 369, 383, 392, 415, 431, 434, 468, 488, 515, 532, 586, 628, 700, 704]}, "(0, ζ, 0)": {"ζ = 0": [0, 0, 0, 162, 210, 229, 243, 251, 264, 280, 290, 295, 311, 317, 342, 361, 375, 387, 415, 417, 428, 440, 467, 498, 507, 547, 559, 653, 673, 690], "ζ = 1/4*": [71, 80, 135, 153, 193, 203, 217, 233, 264, 273, 287, 298, 314, 329, 351, 362, 367, 384, 400, 419, 429, 453, 462, 496, 508, 545, 574, 654, 669, 691], "ζ = 1/2": [85, 126, 142, 156, 168, 194, 224, 247, 253, 261, 285, 302, 316, 329, 349, 351, 366, 390, 396, 412, 424, 451, 465, 504, 509, 539, 595, 645, 669, 692]}, "(0, 0, ζ)": {"ζ = 0": [0, 0, 0, 165, 212, 228, 250, 251, 265, 281, 294, 302, 312, 340, 349, 361, 373, 377, 407, 418, 427, 436, 455, 494, 503, 551, 559, 626, 670, 707], "ζ = 1/4*": [72, 76, 127, 162, 189, 203, 230, 244, 271, 282, 298, 313, 318, 328, 345, 359, 368, 383, 400, 416, 426, 439, 460, 495, 509, 550, 559, 627, 675, 712], "ζ = 1/2": [129, 136, 142, 150, 156, 203, 224, 238, 261, 282, 292, 307, 326, 332, 341, 355, 367, 383, 388, 418, 434, 439, 461, 495, 514, 551, 557, 628, 679, 717]}}, "density_of_states": {"bin_width_cm-1": 40, "percent_of_modes": [0, 1, 5, 6, 6, 8, 9, 9, 9, 9, 8, 7, 6, 4, 3, 3, 4, 3, 0]}, "mean_frequency_cm-1": 362, "mean_frequency_by_element_cm-1": {"Ca": 234, "Sc": 281, "V": 302, "O": 420}, "debye_temperature_of_the_mean_frequency_K": 694, "widest_gap_cm-1": 16, "branch_groups": [{"branches": 27, "range_cm-1": [0, 598], "kinetic_energy_percent": {"O": 57, "Sc": 22, "Ca": 11, "V": 11}}, {"branches": 3, "range_cm-1": [614, 744], "kinetic_energy_percent": {"O": 89}}], "zero_point_energy_meV_per_atom": 67.3, "vibrational_free_energy_meV_per_atom": {"50 K": 67, "100 K": 66, "200 K": 59, "298 K": 45, "600 K": -35, "1000 K": -196}, "vibrational_entropy_J_per_K_mol_atoms": {"50 K": 0.6, "100 K": 3.2, "200 K": 10.5, "298 K": 17.3, "600 K": 32.4, "1000 K": 44.5}, "isochoric_heat_capacity_J_per_K_mol_atoms": {"50 K": 1.7, "100 K": 6.5, "200 K": 14.8, "298 K": 19.1, "600 K": 23.2, "1000 K": 24.3}, "isochoric_specific_heat_at_298_K_J_per_g_K": 0.69, "mean_on_site_force_constant_N_per_m": {"Ca": 160, "Sc": 252, "V": 341, "O": 188}, "rms_displacement_along_one_axis_at_298_K_Å": {"Ca": 0.083, "Sc": 0.068, "V": 0.064, "O": 0.079}, "rms_displacement_along_one_axis_at_0_K_Å": {"Ca": 0.048, "Sc": 0.041, "V": 0.038, "O": 0.055}, "rms_displacement_by_axis_at_298_K_Å": {"Ca": {"a": 0.079, "b": 0.08, "c": 0.088}, "Sc": {"a": 0.067, "b": 0.068, "c": 0.069}, "V": {"a": 0.065, "b": 0.063, "c": 0.064}, "O": {"a": 0.077, "b": 0.078, "c": 0.08}}}, "structure": {"cell": {"a": 5.295, "b": 5.345, "c": 5.648, "alpha": 61.93, "beta": 62.82, "gamma": 60.61}, "sites": [["Ca", "1a", 0, 0, 0], ["Sc", "1a", 0.217, 0.2121, 0.3458], ["Sc", "1a", 0.7186, 0.7298, 0.8235], ["V", "1a", 0.5182, 0.527, 0.4357], ["O", "1a", 0.1313, 0.7916, 0.6227], ["O", "1a", 0.3564, 0.5729, 0.1585], ["O", "1a", 0.4289, 0.1395, 0.6307], ["O", "1a", 0.5697, 0.912, 0.1523], ["O", "1a", 0.7698, 0.4417, 0.6241], ["O", "1a", 0.9065, 0.3618, 0.1507]], "relaxed_in": "r²SCAN+U (U = 1 eV on V)", "starting_structure": "a calculated one from the Alexandria database"}, "ground_state": {"method": "r²SCAN+U", "program": "dft", "energy_above_hull_meV_per_atom": 94, "magnetic_order": "ferromagnetic", "kind_of_order_is_decided_in_this_method": false}, "notes_on_the_results": {"notes": ["For the interpolation, each force constant, apart from the dipoles' part, which is summed by Ewald's method, is shared among its pair's periodic images, with weights that fall as the seventh power of their distance, and the shares are then adjusted to meet Born and Huang's conditions of rotational invariance and zero stress. That leaves the modes at the superlattice's own wavevectors as they were calculated.", "The zone's boundary is listed only where a wave doubles the cell. The softest mode there has 40% of its kinetic energy on O, 25% on Ca, 24% on Sc and 11% on V. O moves furthest.", "The forces are those of its calculated ferromagnetic order at 0 K.", "The dispersion's lines are in the reciprocal axes of the conventional cell, and run from Γ up to the wave that doubles the primitive cell. A point with * is interpolated, which is least sure for the lowest branches, and can make a real mode imaginary, or an imaginary one real. At ζ = 0 the longitudinal modes have their shift for that direction.", "The remaining notes are on the crystal's structure and ground state.", "The magnetic order is undecided, since the lowest states are too close to rank with confidence.", "The gap depends on the order: in r²SCAN+U and on the same k-points, another state, with opposed spins and no net moment, has a gap that is 0.10 eV wider."]}, "run_times": {"this_property": ["r²SCAN+U single point, 280 runs (spin-polarised): from 8 s (10 atoms, 6×6×6 k-mesh) to 1.8 min (20 atoms, 108 k-points) on 16 vCPUs, summing to 2.6 h.", "PBEsol+U single point, 4 runs (10 atoms, spin-polarised): from 10 s (48 k-points, light settings) to 36 s (100 k-points) on 4 vCPUs (Intel Xeon), summing to 97 s.", "PBEsol+U search for the lowest filling of the orbitals, 2 runs (10 atoms, 3×3×3 k-mesh, spin-polarised, light settings): 11 to 45 s each on 4 vCPUs (Intel Xeon).", "PBEsol+U relaxation, 2 runs (10 atoms, spin-polarised): 11 s (100 k-points, 9 steps) and 17 s (7×7×7 k-mesh, 2 steps) on 16 vCPUs (AMD EPYC).", "PBEsol+U single point with band energies, 3 runs (10 atoms, 7×7×7 k-mesh, spin-polarised): from 17 s (bands at 15 k-points) to 40 s (bands at 263 k-points) on 16 vCPUs (Intel Xeon), summing to 77 s.", "PBEsol+U DFPT permittivity and Born charges with their ground state (10 atoms, 6×6×6 k-mesh, further k-points of its own for the field's response, spin-polarised): 55 s on 16 vCPUs (Intel Xeon).", "phonopy, phonon spectrum and thermal properties from given force constants (10 atoms): 4 s on 4 vCPUs (AMD EPYC).", "phonopy, phonon spectrum and thermal properties from given force constants (10 atoms): 31 s on 1 vCPU (Intel Xeon).", "phonopy, phonon density of states from given force constants (10 atoms): 13 s on 1 vCPU (Intel Xeon).", "phonopy, phonon dispersion from given force constants (10 atoms): 1 s on 1 vCPU (Intel Xeon).", "Together these used 43 vCPU-hours."]}}